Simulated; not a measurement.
{"formula": "ZrAs2Te", "space_group": "Pm", "property": "electric field gradients and quadrupole couplings", "method": {"name": "r²SCAN+rVV10", "program": "dft", "known_error": "In our tests on 74 crystals, 83 quadrupole couplings of various elements lay typically 10% from the measured ones, and within 25% four times in five, though small ones can be far off."}, "notes": ["The gradients are for atoms at rest. Vzz is the tensor's principal value of largest size. A coupling is the size of eQVzz/h, for the isotope's tabulated quadrupole moment Q (Stone, IAEA, INDC(NDS)-0833, 2021). A site's number counts its element's sites in the structure's order.", "Spin–orbit coupling is left out, which can move the gradients at and beside Te. In our tests it moved some heavy elements' by next to nothing, and Bi's in Bi₂Se₃ by over half."], "caution": "The crystal's structure or ground state is in some doubt; see the notes after the results.", "values": {"sites": {"Zr": {"Vzz_1e21_V_per_m2": 5.15, "asymmetry": 0.15, "isotope": "91Zr", "quadrupole_coupling_size_MHz": 21.9, "highest_NQR_line_MHz": 6.55}, "As1": {"Vzz_1e21_V_per_m2": -22.6, "asymmetry": 0.28, "Vzz_axis": "at 90° to its shortest bond (to As)", "isotope": "75As", "quadrupole_coupling_size_MHz": 170, "highest_NQR_line_MHz": 85.9}, "As2": {"Vzz_1e21_V_per_m2": -24.7, "asymmetry": 0.18, "Vzz_axis": "along c", "isotope": "75As", "quadrupole_coupling_size_MHz": 186, "highest_NQR_line_MHz": 93.4}, "Te": {"Vzz_1e21_V_per_m2": -6.92, "asymmetry": 0.31}}}, "structure": {"cell": {"a": 3.793, "b": 3.712, "c": 7.194, "beta": 91.5}, "sites": [["Zr", "1a", 0, 0, 0], ["As", "1a", 0.4665, 0, 0.7117], ["As", "1b", 1.0334, 0.5, 0.6812], ["Te", "1b", 0.5021, 0.5, 0.1863]], "relaxed_in": "r²SCAN+rVV10", "starting_structure": "a calculated one from the Alexandria database"}, "ground_state": {"method": "r²SCAN+rVV10", "program": "dft", "energy_above_hull_meV_per_atom": 100, "magnetic_order": "none"}, "notes_on_the_results": {"notes": ["By Löwdin's projections, As1's p orbital along the axis of Vzz holds 1.39 electrons, and the two across it 1.01 each on average; As2's p orbital along the axis of Vzz holds 1.40 electrons, and the two across it 0.95 each on average. These counts move charge from anions to cations, so they compare only between sites with like neighbours, and to about 0.03 electron. In our tests such counts followed large changes of a gradient, but not always those of about 10%.", "The remaining notes are on the crystal's structure and ground state.", "In r²SCAN+rVV10, a gap as narrow as this crystal's is often half the real one, or less."]}, "run_times": {"this_property": ["r²SCAN+rVV10 single point with electric field gradients (4 atoms, 360 k-points): 17 s on 4 vCPUs (AMD EPYC).", "r²SCAN+rVV10 single point (4 atoms, 360 k-points): 20 s on 4 vCPUs (AMD EPYC).", "Together these used 2.5 vCPU-minutes."]}}